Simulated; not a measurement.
{"title": "The residual resistivity of CuAl (space group C2/m) with vacancies on sites of Al, 3.0 for each 100 of all its sites, which is 6% of its Al sites", "composition, at.%": {"Al": 48.5, "Cu": 51.5}, "the perfect crystal": "CuAl (space group C2/m), C2/m (12)", "series": ["The residual resistivity of CuAl (space group C2/m) with vacancies on sites of Al", "The residual resistivity of CuAl (space group C2/m) with defects, about 3 for each 100 of all the crystal's sites", "The residual resistivity of aluminides with vacancies on sites of Al, about 3 for each 100 of all the crystal's sites"], "method": "The Kubo–Greenwood formula, summed by our own script on the levels and velocities of plane-wave PAW DFT in VASP 6.6.1, in r²SCAN, PBEsol and LDA, all on structures that PBEsol relaxed at 400 eV on 2×2×2 k-points. Each method has one self-consistent run on each cell, on 8 other inequivalent k-points, at 400 eV, with a Gaussian smearing of 0.1 eV and the PBE PAW datasets Al and Cu. The runs have no spin, and no moments were tried. A periodic cell conducts perfectly by itself, so each one's conductivity, as a mean over directions, was summed with an added scattering rate η of 0.1 to 0.5 eV (a Lorentzian's half width), and fitted to 1/(ρ + aη) + cη. The result is the cells' mean ρ, and the extrapolation is our own. The atoms are at rest, so it leaves out phonons, as well as grain boundaries, surfaces, spin–orbit coupling and localisation beyond the cell.", "structures found by": "Three supercells of different shapes each had 100 Al and 100 Cu sites. In each, 6 random Al atoms were taken out. Each cell was shaken and relaxed on the learned potential PET-MAD, and PBEsol then relaxed its atoms and its cell. The disorder is frozen in, and wasn't annealed. We didn't calculate whether the crystal would hold so much, or would hold it in this form, so a real film may instead have other defects, clusters or a second phase.", "our tests": "We compared about 680 of our results with about 3 defects for each 100 sites, in PBEsol, with the dilute limit by another method and program, which they needn't match exactly. In hosts with ample carriers, about 530 defects with no spin gave a median of 0.99 times that limit, with four fifths between 0.78 and 1.22 times, and all between 0.3 and 2.5. Another 70 weak scatterers, whose limit is under 5 µΩ·cm, gave 0.8 to 2.3 times, and 34 that were run with spin 0.2 to 1.9. In semimetals and other hosts with few carriers, 46 gave 0.1 to 3.3 times. That leaves out the cases that we call unresolved and ten whose guests lay in another place, and no larger amount was compared. The functionals share these errors, so their spread is no bound on them.", "lab check": "This method narrowly passed its lab check on crystals. r²SCAN (or PBEsol, for three with moments) was off by a factor of 1.32 on average, where our limit for passing is 1.35, against the measured residual resistivities of 21 crystals with 2 to 26% of vacancies or solutes. It gave 0.6 to 1.3 times the measured value, but 3.5 times for one nitride whose perfect crystal is unstable. It put in the right order all ten pairs that differ only in amount, and whose measured values differ by over 20%. None had interstitials or exchanged atoms, and none was of NiAl, TiN, Ru, Mo, Rh or Ir.", "doubts": ["Some of these results are doubtful; see the notes after them."], "results": {"r²SCAN": {"the residual resistivity, in µΩ·cm": 24.5, "the same from each cell alone, µΩ·cm": [21.0, 26.1, 26.6], "the same from η of 0.2 to 0.6 eV, µΩ·cm": 26.9, "the same for the perfect crystal, which should give zero, µΩ·cm": 1.0, "states at the Fermi level, per eV and atom": 0.2, "the perfect crystal's states there": 0.17}, "PBEsol": {"the residual resistivity, in µΩ·cm": 22.6, "the same from each cell alone, µΩ·cm": [19.2, 23.9, 24.8], "the same from η of 0.2 to 0.6 eV, µΩ·cm": 24.9, "the same for the perfect crystal, which should give zero, µΩ·cm": 1.1, "states at the Fermi level, per eV and atom": 0.21, "the perfect crystal's states there": 0.19}, "LDA": {"the residual resistivity, in µΩ·cm": 22.4, "the same from each cell alone, µΩ·cm": [18.9, 23.6, 24.5], "the same from η of 0.2 to 0.6 eV, µΩ·cm": 24.7, "the same for the perfect crystal, which should give zero, µΩ·cm": 1.1, "states at the Fermi level, per eV and atom": 0.21, "the perfect crystal's states there": 0.19}}, "the methods' range, as % of their mean": 9, "the resistivity over the number of defects for each 100 of all the sites, µΩ·cm": {"r²SCAN": 8.2, "PBEsol": 7.5, "LDA": 7.5}, "each element's rough share of the states at the Fermi level within the atoms' spheres, in r²SCAN, %": {"Al": 25, "Cu": 75}, "the relaxed cells, in PBEsol": {"density, g/cm³": 5.5, "the perfect crystal's density, g/cm³": 5.52, "swelling over the perfect crystal with as many sites, % by volume (unsure by 0.5 points or more)": -1.4, "the largest principal strain of any cell against the perfect crystal, at equal volumes, % (unsure by up to 2 points)": 1.1, "rms move of the atoms from their sites, Å": 0.07, "shortest and typical distance from an atom of the first element to the nearest of the second, Å": {"Al–Al": [2.77, 2.85], "Al–Cu": [2.33, 2.44], "Cu–Cu": [2.43, 2.52]}}, "the first cell": {"vectors, Å": [[-1.787, 6.055, 11.034], [3.881, 12.183, -5.542], [-14.068, 2.048, -5.619]], "atoms, Å": [["Al", -8.12, 16.12, 2.8], ["Al", -9.98, 10.01, -8.58], ["Al", -4.0, 16.19, 2.93], ["Al", -9.5, 10.14, -5.68], ["Al", -4.57, 16.21, -0.02], ["Al", -4.08, 12.17, -2.79], ["Al", -7.96, 12.16, -2.98], ["Al", -0.08, 12.1, -2.6], ["Al", -0.66, 12.18, -5.51], ["Al", -8.24, 12.18, 2.81], ["Al", -11.58, 12.16, 2.49], ["Al", -4.0, 12.16, 2.94], ["Al", -9.49, 6.11, -5.57], ["Al", -4.6, 12.16, 0.0], ["Al", -1.95, 14.19, 2.73], ["Al", -5.99, 14.15, 2.48], ["Al", -12.07, 16.27, -2.61], ["Al", -3.58, 8.13, -5.47], ["Al", 1.43, 14.19, 0.01], ["Al", -8.03, 8.0, -3.11], ["Al", -0.08, 8.15, -2.56], ["Al", -7.47, 8.16, -0.12], ["Al", -2.45, 14.19, 5.54], ["Al", -8.07, 8.18, 2.75], ["Al", -11.78, 8.24, 2.46], ["Al", -4.0, 8.14, 2.9], ["Al", -11.28, 8.11, 5.36], ["Al", -4.54, 8.13, -0.17], ["Al", 2.23, 10.12, -3.11], ["Al", -2.07, 10.06, -3.05], ["Al", -8.2, 12.22, -8.17], ["Al", -1.46, 10.12, -0.13], ["Al", -10.58, 18.3, -0.11], ["Al", -1.94, 10.12, 2.71], ["Al", -5.99, 10.18, 2.45], ["Al", -12.09, 12.17, -2.67], ["Al", -5.33, 10.13, 5.4], ["Al", 1.45, 10.14, -0.07], ["Al", -4.03, 4.07, -2.81], ["Al", -8.04, 4.21, -3.07], ["Al", -1.86, 10.14, 8.47], ["Al", -7.43, 4.08, -0.13], ["Al", -2.47, 10.12, 5.54], ["Al", -10.04, 14.22, -2.84], ["Al", 0.07, 12.18, 2.51], ["Al", -6.11, 14.2, -2.56], ["Al", 0.68, 12.18, 5.43], ["Al", -6.66, 14.21, -5.58], ["Al", -13.83, 14.16, 2.6], ["Al", -2.06, 6.19, -3.04], ["Al", -1.44, 6.1, -0.13], ["Al", -10.53, 14.23, 0.05], ["Al", -4.06, 16.23, -2.83], ["Al", -8.01, 16.21, -3.06], ["Al", -3.97, 4.07, 2.95], ["Al", -7.45, 16.17, -0.06], ["Al", -4.57, 4.07, -0.01], ["Al", -1.94, 6.08, 2.72], ["Al", -5.92, 6.11, 2.49], ["Al", -11.99, 8.05, -2.64], ["Al", -5.32, 6.07, 5.44], ["Al", -12.6, 8.12, -5.6], ["Al", -1.95, 18.24, 2.72], ["Al", -5.92, 18.2, 2.48], ["Al", -1.86, 6.06, 8.52], ["Al", -3.55, 12.17, -5.6], ["Al", -2.44, 6.07, 5.54], ["Al", -9.98, 10.11, -2.85], ["Al", 0.1, 8.07, 2.51], ["Al", -6.1, 10.04, -2.53], ["Al", -13.37, 10.15, -0.17], ["Al", -6.65, 10.13, -5.45], ["Al", -13.82, 10.17, 2.63], ["Al", -3.8, 8.08, 8.03], ["Al", -1.42, 2.01, -0.07], ["Al", -10.51, 10.12, 0.02], ["Al", 1.92, 14.2, -2.8], ["Al", -2.03, 14.19, -3.03], ["Al", -11.97, 4.19, -2.62], ["Al", -1.44, 14.2, -0.08], ["Al", -12.6, 4.1, -5.59], ["Al", 0.12, 4.05, 2.5], ["Al", -6.04, 6.17, -2.55], ["Al", -13.4, 6.09, -0.15], ["Al", -6.64, 6.12, -5.45], ["Al", -13.86, 6.11, 2.64], ["Al", 0.1, 16.22, 2.58], ["Al", -9.99, 6.09, 2.87], ["Al", -10.53, 6.06, -0.24], ["Al", -9.99, 2.06, -2.85], ["Al", -10.06, 14.31, -8.63], ["Al", -6.11, 2.06, -2.6], ["Al", -9.53, 14.22, -5.66], ["Al", -8.45, 8.1, 5.51], ["Cu", -12.0, 16.28, -0.07], ["Cu", -9.78, 16.33, 1.13], ["Cu", -4.31, 10.15, -6.87], ["Cu", -11.87, 10.17, -6.96], ["Cu", -2.2, 16.22, 1.22], ["Cu", -8.09, 12.19, -5.59], ["Cu", -5.92, 12.21, -4.29], ["Cu", -2.17, 12.18, -1.37], ["Cu", -9.89, 12.18, -1.48], ["Cu", 1.69, 12.19, -4.3], ["Cu", -11.96, 12.19, -0.07], ["Cu", -9.63, 12.17, 0.94], ["Cu", -6.11, 12.17, 4.15], ["Cu", -11.85, 6.11, -6.92], ["Cu", -2.2, 12.16, 1.21], ["Cu", -6.03, 14.16, -0.03], ["Cu", -3.84, 14.18, 1.28], ["Cu", -0.09, 14.25, 4.24], ["Cu", -7.66, 14.17, 4.26], ["Cu", -10.29, 16.25, -4.37], ["Cu", -8.07, 8.13, -5.64], ["Cu", -5.83, 8.13, -4.17], ["Cu", -2.26, 8.11, -1.4], ["Cu", -9.77, 8.12, -1.42], ["Cu", -0.12, 14.14, 6.76], ["Cu", -11.95, 8.11, -0.11], ["Cu", -9.78, 8.01, 1.12], ["Cu", -6.09, 8.1, 4.15], ["Cu", -13.65, 8.11, 4.14], ["Cu", -2.18, 8.11, 1.21], ["Cu", -2.13, 10.15, -5.56], ["Cu", 0.09, 10.15, -4.25], ["Cu", -10.28, 12.2, -6.92], ["Cu", -3.81, 10.16, -1.35], ["Cu", -8.16, 18.27, 1.19], ["Cu", -6.01, 10.15, -0.04], ["Cu", -3.84, 10.13, 1.26], ["Cu", -0.09, 10.13, 4.19], ["Cu", -7.67, 10.15, 4.22], ["Cu", -10.27, 12.18, -4.33], ["Cu", -9.85, 10.14, 5.43], ["Cu", -7.71, 10.1, 6.78], ["Cu", -2.17, 4.03, -1.34], ["Cu", -9.76, 4.03, -1.36], ["Cu", -0.09, 10.12, 6.75], ["Cu", 0.0, 12.15, -0.05], ["Cu", -11.9, 14.21, -4.34], ["Cu", -8.2, 14.1, -1.28], ["Cu", -1.71, 12.15, 4.23], ["Cu", -4.31, 14.22, -4.31], ["Cu", -3.9, 12.17, 5.48], ["Cu", -1.71, 12.14, 6.82], ["Cu", -10.22, 8.11, -6.91], ["Cu", -3.79, 6.07, -1.34], ["Cu", -8.23, 14.19, 1.27], ["Cu", -8.09, 16.24, -5.63], ["Cu", -9.81, 4.06, 1.24], ["Cu", -2.18, 16.23, -1.37], ["Cu", -9.81, 16.24, -1.38], ["Cu", -2.19, 4.06, 1.22], ["Cu", -5.99, 6.12, -0.05], ["Cu", -3.82, 6.1, 1.25], ["Cu", -0.06, 6.07, 4.18], ["Cu", -7.7, 6.08, 4.19], ["Cu", -10.25, 8.13, -4.35], ["Cu", -5.99, 18.22, -0.09], ["Cu", -7.7, 6.06, 6.78], ["Cu", -0.09, 18.19, 4.21], ["Cu", -5.92, 12.17, -6.87], ["Cu", -14.15, 8.12, 1.16], ["Cu", 0.01, 8.11, -0.04], ["Cu", -11.87, 10.16, -4.36], ["Cu", -8.2, 10.31, -1.24], ["Cu", -1.7, 8.1, 4.22], ["Cu", -4.32, 10.17, -4.25], ["Cu", -3.89, 8.1, 5.46], ["Cu", -1.7, 8.09, 6.82], ["Cu", -11.98, 10.16, 4.12], ["Cu", -3.81, 2.03, -1.3], ["Cu", -8.23, 10.14, 1.28], ["Cu", -2.11, 14.21, -5.58], ["Cu", -3.82, 2.05, 1.27], ["Cu", -10.25, 16.25, -6.97], ["Cu", -3.82, 14.2, -1.3], ["Cu", -10.25, 4.08, -4.34], ["Cu", 0.01, 4.06, -0.02], ["Cu", -11.79, 6.11, -4.31], ["Cu", -8.24, 6.11, -1.39], ["Cu", -1.69, 4.04, 4.23], ["Cu", -4.3, 6.09, -4.27], ["Cu", 0.0, 16.22, -0.02], ["Cu", -1.71, 4.04, 6.82], ["Cu", -8.16, 18.23, -1.38], ["Cu", -1.74, 16.21, 4.21], ["Cu", -8.16, 6.08, 1.21], ["Cu", 3.87, 12.19, -5.53], ["Cu", -11.87, 2.05, -4.32], ["Cu", -4.29, 14.19, -6.88], ["Cu", 2.19, 12.16, -1.33], ["Cu", -6.07, 8.09, 6.74]]}, "notes_on_the_results": {"doubts": ["These vacancies began as plain ones. In our other runs a lone one on some or all of those sites is only metastable, as it's lower once an atom of the other element has moved into it. We didn't calculate that form's resistivity."]}, "run_times": ["relaxations with the learned potential PET-MAD, and not DFT, 4 runs (194 to 200 atoms): 25 to 50 s each on 4 vCPUs (AMD EPYC, Intel Xeon).", "PBEsol relaxation, in VASP, 4 runs (194 to 200 atoms): 1,139 to 4,718 s each on 32 vCPUs (AMD EPYC).", "r²SCAN single point with optical matrix elements, in VASP, 6 runs (194 to 200 atoms): 2,266 to 6,991 s each on 32 vCPUs (AMD EPYC, Intel Xeon).", "PBEsol single point with optical matrix elements, in VASP, 6 runs (194 to 200 atoms): 1,246 to 2,247 s each on 32 vCPUs (AMD EPYC, Intel Xeon).", "LDA single point with optical matrix elements, in VASP, 6 runs (194 to 200 atoms): 962 to 2,407 s each on 32 vCPUs (AMD EPYC, Intel Xeon)."]}